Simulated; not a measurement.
{"series": "Ions by the loss of Me from MMe2(iBu), in the gas", "what_changes": "the central atom, M", "about": "These values are gathered from the members' own records, and the series may have further members that aren't given here. A pair of members is compared in the methods that have both. The methods disagree on it if two put it in opposite orders, each by more than any stated margin, and it's otherwise too close to tell if one is within that margin. Signs are counted likewise. A percentage is null where the mean size is within the margin. Agreement between methods doesn't show that they're right.", "quantities": [{"quantity": "the threshold at 0 K of dissociative attachment, with the electron on what is lost, in eV", "methods_and_checks": ["A threshold is the least energy that an electron has to bring for the parts at rest, with no barrier or resonance calculated, and a negative one means that the step gives out energy. Single points in PySCF, in a triple-zeta basis with diffuse functions (quadruple zeta for CCSD(T)), on ωB97X-D3(BJ) structures, with a shared spin–orbit shift and, unless the value is vertical, zero-point energy. A member may never have been made. Each ion has the lowest form that any start reached. Other isomers weren't searched for, and may lie lower. Thresholds of attachment aren't checked against measurements."], "members": [{"member": "e⁻ + AlMe2(iBu) → AlMe(iBu) + CH3⁻", "ωB97M-V": 3.59, "PBE0-D3(BJ)": 3.44, "r²SCAN-D4": 3.37, "B2GP-PLYP-D3(BJ)": 3.5, "CCSD(T)": 3.49}, {"member": "e⁻ + GaMe2(iBu) → GaMe(iBu) + CH3⁻", "ωB97M-V": 3.18, "PBE0-D3(BJ)": 3.18, "r²SCAN-D4": 3.1, "B2GP-PLYP-D3(BJ)": 3.22, "CCSD(T)": 3.21}, {"member": "e⁻ + InMe2(iBu) → InMe(iBu) + CH3⁻", "ωB97M-V": 2.7, "PBE0-D3(BJ)": 2.68, "r²SCAN-D4": 2.56, "B2GP-PLYP-D3(BJ)": 2.69, "CCSD(T)": 2.67}, {"member": "e⁻ + SiMe2(iBu) → SiMe(iBu) + CH3⁻", "ωB97M-V": 2.51, "PBE0-D3(BJ)": 2.89, "r²SCAN-D4": 2.91, "B2GP-PLYP-D3(BJ)": 2.72, "CCSD(T)": 2.58}], "agreement": {"margin": 0.05, "all methods": {"on_each_member's_sign": {"agree": 4, "disagree": 0}, "on_each_pair's_order": {"agree": 5, "disagree": 1}}, "PBE0-D3(BJ) against ωB97M-V": {"on_each_member's_sign": {"agree": 4, "disagree": 0}, "on_each_pair's_order": {"agree": 5, "disagree": 1}, "mean_difference": 0.0525, "mean_absolute_difference_as_percent_of_the_mean_size": 4.6, "mean_absolute_difference_in_changes_between_members_as_percent_of_their_mean_size": 43.3}, "r²SCAN-D4 against ωB97M-V": {"on_each_member's_sign": {"agree": 4, "disagree": 0}, "on_each_pair's_order": {"agree": 5, "disagree": 1}, "mean_difference": -0.01, "mean_absolute_difference_as_percent_of_the_mean_size": 7.0, "mean_absolute_difference_in_changes_between_members_as_percent_of_their_mean_size": 51.6}, "B2GP-PLYP-D3(BJ) against ωB97M-V": {"on_each_member's_sign": {"agree": 4, "disagree": 0}, "on_each_pair's_order": {"agree": 5, "disagree": 0, "too_close_to_tell": 1}, "mean_difference": 0.0375, "mean_absolute_difference_as_percent_of_the_mean_size": 2.9, "mean_absolute_difference_in_changes_between_members_as_percent_of_their_mean_size": 25.5}, "CCSD(T) against ωB97M-V": {"on_each_member's_sign": {"agree": 4, "disagree": 0}, "on_each_pair's_order": {"agree": 6, "disagree": 0}, "mean_difference": -0.0075, "mean_absolute_difference_as_percent_of_the_mean_size": 1.9, "mean_absolute_difference_in_changes_between_members_as_percent_of_their_mean_size": 15.3}}}, {"quantity": "the threshold at 0 K of dissociative ionisation, in eV", "methods_and_checks": ["A threshold is the least energy that an electron has to bring for the parts at rest, with no barrier or resonance calculated, and a negative one means that the step gives out energy. Single points in PySCF, in a triple-zeta basis with diffuse functions (quadruple zeta for CCSD(T)), on ωB97X-D3(BJ) structures, with a shared spin–orbit shift and, unless the value is vertical, zero-point energy. A member may never have been made. Each ion has the lowest form that any start reached. Other isomers weren't searched for, and may lie lower. The check that follows covers only the members that are marked as within it. On 16 measured thresholds of dissociative ionisation (of halomethanes, three hydrides and three carbonyls), ωB97M-V is off by a mean of 0.25 eV (2.1%), which passes the limit of 3% that was set beforehand, as do its trends."], "members": [{"member": "e⁻ + AlMe2(iBu) → AlMe(iBu)⁺ + CH3 + 2 e⁻", "ωB97M-V": 9.26, "PBE0-D3(BJ)": 9.18, "r²SCAN-D4": 9.11, "B2GP-PLYP-D3(BJ)": 9.24, "CCSD(T)": 9.38}, {"member": "e⁻ + GaMe2(iBu) → GaMe(iBu)⁺ + CH3 + 2 e⁻", "ωB97M-V": 8.85, "PBE0-D3(BJ)": 8.74, "r²SCAN-D4": 8.68, "B2GP-PLYP-D3(BJ)": 8.77, "CCSD(T)": 8.95}, {"member": "e⁻ + InMe2(iBu) → InMe(iBu)⁺ + CH3 + 2 e⁻", "ωB97M-V": 8.3, "PBE0-D3(BJ)": 8.13, "r²SCAN-D4": 8.02, "B2GP-PLYP-D3(BJ)": 8.14, "CCSD(T)": 8.3}, {"member": "e⁻ + SiMe2(iBu) → SiMe(iBu)⁺ + CH3 + 2 e⁻", "ωB97M-V": 9.99, "PBE0-D3(BJ)": 9.97, "r²SCAN-D4": 9.87, "B2GP-PLYP-D3(BJ)": 10.0, "CCSD(T)": 10.16}], "agreement": {"margin": 0.05, "all methods": {"on_each_member's_sign": {"agree": 4, "disagree": 0}, "on_each_pair's_order": {"agree": 6, "disagree": 0}}, "PBE0-D3(BJ) against ωB97M-V": {"on_each_member's_sign": {"agree": 4, "disagree": 0}, "on_each_pair's_order": {"agree": 6, "disagree": 0}, "mean_difference": -0.095, "mean_absolute_difference_as_percent_of_the_mean_size": 1.0, "mean_absolute_difference_in_changes_between_members_as_percent_of_their_mean_size": 8.8}, "r²SCAN-D4 against ωB97M-V": {"on_each_member's_sign": {"agree": 4, "disagree": 0}, "on_each_pair's_order": {"agree": 6, "disagree": 0}, "mean_difference": -0.18, "mean_absolute_difference_as_percent_of_the_mean_size": 2.0, "mean_absolute_difference_in_changes_between_members_as_percent_of_their_mean_size": 9.1}, "B2GP-PLYP-D3(BJ) against ωB97M-V": {"on_each_member's_sign": {"agree": 4, "disagree": 0}, "on_each_pair's_order": {"agree": 6, "disagree": 0}, "mean_difference": -0.0625, "mean_absolute_difference_as_percent_of_the_mean_size": 0.7, "mean_absolute_difference_in_changes_between_members_as_percent_of_their_mean_size": 10.4}, "CCSD(T) against ωB97M-V": {"on_each_member's_sign": {"agree": 4, "disagree": 0}, "on_each_pair's_order": {"agree": 6, "disagree": 0}, "mean_difference": 0.0975, "mean_absolute_difference_as_percent_of_the_mean_size": 1.1, "mean_absolute_difference_in_changes_between_members_as_percent_of_their_mean_size": 9.7}}}, {"quantity": "the threshold at 0 K of dissociative attachment, with the electron on what remains, in eV", "methods_and_checks": ["A threshold is the least energy that an electron has to bring for the parts at rest, with no barrier or resonance calculated, and a negative one means that the step gives out energy. Single points in PySCF, in a triple-zeta basis with diffuse functions (quadruple zeta for CCSD(T)), on ωB97X-D3(BJ) structures, with a shared spin–orbit shift and, unless the value is vertical, zero-point energy. A member may never have been made. Each ion has the lowest form that any start reached. Other isomers weren't searched for, and may lie lower. Thresholds of attachment aren't checked against measurements."], "members": [{"member": "e⁻ + AlMe2(iBu) → AlMe(iBu)⁻ + CH3", "ωB97M-V": 2.61, "PBE0-D3(BJ)": 2.51, "r²SCAN-D4": 2.42, "B2GP-PLYP-D3(BJ)": 2.55, "CCSD(T)": 2.46}, {"member": "e⁻ + GaMe2(iBu) → GaMe(iBu)⁻ + CH3", "ωB97M-V": 2.16, "PBE0-D3(BJ)": 2.14, "r²SCAN-D4": 1.98, "B2GP-PLYP-D3(BJ)": 2.15, "CCSD(T)": 2.12}, {"member": "e⁻ + InMe2(iBu) → InMe(iBu)⁻ + CH3", "ωB97M-V": 1.45, "PBE0-D3(BJ)": 1.38, "r²SCAN-D4": 1.17, "B2GP-PLYP-D3(BJ)": 1.34, "CCSD(T)": 1.33}, {"member": "e⁻ + SiMe2(iBu) → SiMe(iBu)⁻ + CH3", "ωB97M-V": 2.15, "PBE0-D3(BJ)": 2.18, "r²SCAN-D4": 2.03, "B2GP-PLYP-D3(BJ)": 2.18, "CCSD(T)": 2.09}], "agreement": {"margin": 0.05, "all methods": {"on_each_member's_sign": {"agree": 4, "disagree": 0}, "on_each_pair's_order": {"agree": 5, "disagree": 0, "too_close_to_tell": 1}}, "PBE0-D3(BJ) against ωB97M-V": {"on_each_member's_sign": {"agree": 4, "disagree": 0}, "on_each_pair's_order": {"agree": 5, "disagree": 0, "too_close_to_tell": 1}, "mean_difference": -0.04, "mean_absolute_difference_as_percent_of_the_mean_size": 2.6, "mean_absolute_difference_in_changes_between_members_as_percent_of_their_mean_size": 12.6}, "r²SCAN-D4 against ωB97M-V": {"on_each_member's_sign": {"agree": 4, "disagree": 0}, "on_each_pair's_order": {"agree": 5, "disagree": 0, "too_close_to_tell": 1}, "mean_difference": -0.193, "mean_absolute_difference_as_percent_of_the_mean_size": 9.2, "mean_absolute_difference_in_changes_between_members_as_percent_of_their_mean_size": 14.0}, "B2GP-PLYP-D3(BJ) against ωB97M-V": {"on_each_member's_sign": {"agree": 4, "disagree": 0}, "on_each_pair's_order": {"agree": 5, "disagree": 0, "too_close_to_tell": 1}, "mean_difference": -0.0375, "mean_absolute_difference_as_percent_of_the_mean_size": 2.5, "mean_absolute_difference_in_changes_between_members_as_percent_of_their_mean_size": 13.5}, "CCSD(T) against ωB97M-V": {"on_each_member's_sign": {"agree": 4, "disagree": 0}, "on_each_pair's_order": {"agree": 5, "disagree": 0, "too_close_to_tell": 1}, "mean_difference": -0.0925, "mean_absolute_difference_as_percent_of_the_mean_size": 4.4, "mean_absolute_difference_in_changes_between_members_as_percent_of_their_mean_size": 11.2}}}]}